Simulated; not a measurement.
{"formula": "La[B(OH)4](SO4)·H2O", "space_group": "P-1", "property": "one free layer's structure and bands, and the energy to peel it off the crystal", "method": {"name": "r²SCAN+rVV10, with HSE06 for the gap that is marked so", "program": "dft", "known_error": "In our tests its exfoliation energies lay within the wide scatter of measurements for three crystals and 35% under the one measurement for a fourth, the gaps of 11 monolayers were on average a fifth narrower than tunnelling spectra give on a substrate (which itself narrows them), and the ionisation energies of three dichalcogenides were within 0.15 eV of the usual values on a substrate, so that with the narrow gaps their affinities came out 0.4 to 0.6 eV too large, while wide-gap BN's ionisation energy was 1.5 eV too small. Those tests were all without HSE06."}, "notes": ["The layers touch through hydrogen atoms and may be held by hydrogen bonds, which hold none of the crystals in our tests.", "Here k is in the reciprocal vectors of the layer's cell.", "The layer's values leave out spin–orbit coupling.", "The shortest contact between the crystal's layers is H–O.", "The layer was relaxed with about 14 Å of vacuum between its images, keeping its symmetry, and wasn't tested for distortions or unstable vibrations. Its cell is converged to about 0.3% by its stress, with any steps made between relaxations in fixed cells.", "The space group and the ground state are the bulk crystal's, as are the sizes of the errors in the later notes, though their warnings about the method hold for the layer too.", "The remaining notes are on the crystal's structure and ground state.", "The gap in r²SCAN+rVV10 is typically 20 to 30% too narrow, by our tests."], "caution": "Some of these results are doubtful; see the notes after them.", "values": {"exfoliation_energy_meV_per_Å2": 41.5, "exfoliation_energy_meV_per_atom": 49, "exfoliation_energy_without_relaxing_the_layer_meV_per_Å2": 69.3, "layer_band_gap_eV": 5.63, "layer_gap_is_direct": true, "layer_valence_top_at": "k = (0.5, 0)", "layer_conduction_bottom_at": "k = (0.5, 0)", "layer_band_gap_hse06_eV": 6.82, "layer_ionisation_energy_eV": 6.92, "layer_electron_affinity_eV": 1.28, "layer_magnetic_order": "none", "layer_thickness_between_outermost_nuclei_Å": 8.71, "layer_strain_when_freed_percent": {"least": -1.2, "greatest": 0.1}, "layer_spacing_in_the_crystal_Å": 8.27, "shortest_contact_between_layers_Å": 1.81}, "structure": {"free_layer": {"layer_group_in_its_standard_setting": "p-1", "cell": {"a": 6.253, "b": 6.763, "gamma": 92.19}, "columns": ["element", "x", "y", "height_Å"], "atoms": [["La", 0.9759, 0.6602, -1.874], ["La", 0.0241, 0.3398, 1.874], ["H", 0.9566, 0.9152, -4.356], ["H", 0.6074, 0.5993, -3.924], ["H", 0.1897, 0.8856, -3.906], ["H", 0.3951, 0.3854, -2.096], ["H", 0.409, 0.9676, -1.799], ["H", 0.5408, 0.7089, -0.133], ["H", 0.4592, 0.2911, 0.133], ["H", 0.591, 0.0324, 1.799], ["H", 0.6049, 0.6147, 2.096], ["H", 0.8103, 0.1144, 3.906], ["H", 0.3926, 0.4007, 3.924], ["H", 0.0434, 0.0848, 4.356], ["B", 0.4786, 0.6799, -2.148], ["B", 0.5214, 0.3201, 2.148], ["S", 0.8056, 0.2065, -1.621], ["S", 0.1944, 0.7935, 1.621], ["O", 0.0614, 0.8158, -4.233], ["O", 0.6373, 0.6977, -3.25], ["O", 0.8429, 0.3252, -2.844], ["O", 0.3296, 0.5083, -2.334], ["O", 0.3358, 0.8462, -2.109], ["O", 0.9061, 0.0151, -1.716], ["O", 0.574, 0.1812, -1.341], ["O", 0.6111, 0.6676, -0.95], ["O", 0.9113, 0.3252, -0.512], ["O", 0.0887, 0.6748, 0.512], ["O", 0.3889, 0.3324, 0.95], ["O", 0.426, 0.8188, 1.341], ["O", 0.0939, 0.9849, 1.716], ["O", 0.6642, 0.1538, 2.109], ["O", 0.6704, 0.4917, 2.334], ["O", 0.1571, 0.6748, 2.844], ["O", 0.3627, 0.3023, 3.25], ["O", 0.9386, 0.1842, 4.233]], "relaxed_in": "r²SCAN+rVV10"}, "bulk_crystal": {"cell": {"a": 6.281, "b": 6.808, "c": 8.569, "alpha": 81.69, "beta": 77.11, "gamma": 87.08}, "sites": [["La", "2i", 0.099, 0.1916, 0.2678], ["H", "2i", 0.0193, 0.7483, 0.0723], ["H", "2i", 0.162, 0.4118, 0.8989], ["H", "2i", 0.2857, 0.0685, 0.803], ["H", "2i", 0.3541, 0.5207, 0.6867], ["H", "2i", 0.4396, 0.7784, 0.9885], ["H", "2i", 0.4634, 0.1869, 0.489], ["B", "2i", 0.3998, 0.7857, 0.7563], ["S", "2i", 0.2376, 0.7224, 0.3159], ["O", "2i", 0.0965, 0.8348, 0.4399], ["O", "2i", 0.1072, 0.2872, 0.9653], ["O", "2i", 0.1321, 0.5372, 0.3106], ["O", "2i", 0.2342, 0.9455, 0.7827], ["O", "2i", 0.246, 0.8556, 0.1592], ["O", "2i", 0.2636, 0.6193, 0.7445], ["O", "2i", 0.4255, 0.1712, 0.3877], ["O", "2i", 0.4561, 0.6891, 0.349], ["O", "2i", 0.4789, 0.2547, 0.1153]], "relaxed_in": "r²SCAN+rVV10", "starting_structure": "a calculated one from the Open Quantum Materials Database"}}, "ground_state": {"method": "r²SCAN+rVV10", "program": "dft", "energy_above_hull_meV_per_atom": 0, "magnetic_order": "none"}, "notes_on_the_results": {"notes": ["The layer changes its shape when it's freed, with atoms moving by up to 1.8 Å.", "Where the edges lie is less sure than the gap, since other valleys may come close.", "In HSE06, by the DFT code, at the same positions and without spin–orbit coupling, the layer's gap is 6.82 eV, indirect by 0.16 eV. The crystal's gap in HSE06 is 7.75 eV."]}, "run_times": {"this_property": ["r²SCAN+rVV10 single point, 11 runs (36 atoms): from 13 s to 26 s (both of those: 4×4×4 k-mesh) on 16 vCPUs, summing to 3.7 min.", "r²SCAN+rVV10 relaxation in a fixed cell, 7 runs (36 atoms): from 37 s (16 k-points, cell with vacuum, 7 steps) to 1.7 min (4×4×4 k-mesh, 9 steps) on 16 vCPUs (Intel Xeon), summing to 7.0 min.", "r²SCAN+rVV10 single point with band energies, 2 runs (36 atoms, 16 k-points, cell with vacuum): 31 s (bands at 14 k-points) and 71 s (bands at 67 k-points) on 16 vCPUs (Intel Xeon).", "HSE06 single point with band energies (36 atoms, 9 k-points, bands at 5 k-points, cell with vacuum): 75 s on 32 vCPUs (Intel Xeon).", "HSE06 single point with band energies (36 atoms, 18 k-points, bands at 4 k-points): 28 s on 16 vCPUs (Intel Xeon).", "Together these used 4.1 vCPU-hours."]}}